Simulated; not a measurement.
{"formula": "AuInSn", "space_group": "Pnma", "property": "Bader charges", "method": {"name": "r²SCAN, with Bader's analysis of the density", "program": "our DFT code", "known_error": "In our tests on over 100 crystals, our DFT code's and VASP's mean charges of an element differed by 0.01 e in the median, and by about 0.3 e at most, in perchlorates, where our DFT code's match a calculation with all the electrons."}, "notes": ["A Bader charge is not an oxidation state: in a salt it's usually smaller, and in an alloy it also counts how the atoms share the space.", "Our own script averages the atoms' charges, and gives any maximum of the density on a bond between two like atoms of a non-metal or metalloid to those atoms.", "Electrons between the atoms, as in an electride, count as an atom's unless the density has a maximum there.", "The values leave out spin–orbit coupling.", "The remaining notes are on the crystal's structure and ground state.", "r²SCAN puts grey tin, the reference for Sn, about 0.1 eV per atom too far below white tin, the metal (against the real difference in Mehl et al., arXiv:2010.07168). So a metal's formation energy can be about 0.1 eV too high for each Sn atom, as our fit to measured intermetallics also finds, with a wide scatter. That changes its energy above the hull only where elemental Sn is a competing phase."], "structure": {"cell": {"a": 9.474, "b": 4.672, "c": 6.607}, "sites": [["Au", "4c", 0.1231, 0.25, 0.2434], ["In", "4c", 0.3795, 0.25, 0.9977], ["Sn", "4c", 0.3688, 0.25, 0.4933]], "relaxed_in": "r²SCAN", "starting_structure": "a calculated one from the Alexandria database"}, "values": {"mean_charges_e": {"Au": -1.05, "In": 0.56, "Sn": 0.48}, "mean_basin_volumes_Å3": {"Au": 26.0, "In": 22.4, "Sn": 24.7}}, "ground_state": {"method": "r²SCAN", "program": "our DFT code", "energy_above_hull_meV_per_atom": 17, "magnetic_order": "none"}, "run_times": {"this_property": ["Our DFT code, r²SCAN single point with Bader charges (12 atoms, 320 k-points): 8 s on 16 vCPUs (AMD EPYC)."]}}